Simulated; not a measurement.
{"formula": "YPt4B", "space_group": "P6/mmm", "property": "relaxed structure and formation energy", "method": {"name": "r²SCAN", "program": "our DFT code", "known_error": "On alloys and other crystals with few anions or none in our tests, it missed measured formation enthalpies by 0.05 eV per atom and volumes by 1.5% on average. Its competing phases and elements may have used any of our builds. Put on one zero, their energies agreed within 0.13 meV per atom in nine of ten, but about one magnetic run in fifty ended in another state."}, "notes": ["A learned potential took the relaxation's first steps, and DFT finished it. No distortion of lower symmetry was looked for, except any that an order of spins or orbitals brings, so the crystal may be unstable against one.", "The values with spin–orbit coupling rest on a further run, with no atom moved. All the others leave it out. In our tests on six compounds, our DFT code and VASP differed by 0.01 eV per atom on average in the coupling's effect on the formation energy.", "The hull is built from a list of measured and predicted phases of these elements, in the same method. Most of those were relaxed by a learned potential and then loosely by DFT, which in a few left the potential's cell as it was.", "In our tests the cohesive energies of 22 transition metals missed by 0.4 eV per atom on average, and a compound carries its elements' errors in proportion.", "The states at the Fermi level are averaged over about 0.1 eV.", "A label such as Y1 counts that element's sites, in the structure's order.", "The formation energy is relative to hcp Y (ferromagnetic in r²SCAN, unlike the real metal; the moments lower that metal by about 40 meV per Y atom), fcc Pt and α-rhombohedral B.", "Our list of phases has no other structure of this formula, so none was compared."], "structure": {"cell": {"a": 5.401, "c": 7.653}, "sites": [["Y", "1a", 0, 0, 0], ["Y", "1b", 0, 0, 0.5], ["Pt", "2c", "1/3", "2/3", 0], ["Pt", "6i", 0.5, 0, 0.3006], ["B", "2d", "1/3", "2/3", 0.5]], "relaxed_in": "r²SCAN", "before_relaxation": {"source": "a calculated one, made by putting other elements into a structure from the Materials Project or the Crystallography Open Database and relaxing it with the learned potential PET-OMat", "space_group": "P6/mmm", "cell": {"a": 5.43, "c": 7.699}, "sites": [["Y", "1a", 0, 0, 0], ["Y", "1b", 0, 0, 0.5], ["Pt", "2c", "1/3", "2/3", 0], ["Pt", "6i", 0.5, 0, 0.3012], ["B", "2d", "1/3", "2/3", 0.5]]}}, "values": {"formation_energy_eV_per_atom": -0.842, "energy_above_hull_meV_per_atom": 59, "cohesive_energy_eV_per_atom": 6.35, "band_gap_eV": 0.0, "states_at_fermi_level_per_eV_per_atom": 0.31, "unenhanced_sommerfeld_coefficient_mJ_per_K2_per_mol_of_atoms": 0.72, "density_g_per_cm3": 15.12, "volume_Å3_per_atom": 16.11, "magnetic_order": "none", "formation_energy_with_spin_orbit_eV_per_atom": -0.812, "band_gap_with_spin_orbit_eV": 0.0, "states_at_fermi_level_with_spin_orbit_per_eV_per_atom": 0.34, "dimensions_of_bonding": 3, "is_polar": false, "nearest_neighbours_Å": {"Pt–B": 2.18, "Pt–Pt": 2.7, "Y–Pt": 3.1}, "neighbours": {"Y1": "18 Pt (6 at 3.12 and 12 at 3.55 Å) and 2 Y at 3.83 Å", "Y2": "12 Pt at 3.10 Å, 6 B at 3.12 Å and 2 Y at 3.83 Å", "Pt1": "9 Pt (6 at 2.78 and 3 at 3.12 Å) and 3 Y at 3.12 Å", "Pt2": "2 B at 2.18 Å (91° apart), 7 Pt (4 at 2.70, 2 at 2.78 and 1 at 3.05 Å) and 4 Y (2 at 3.10 and 2 at 3.55 Å)", "B": "6 Pt at 2.18 Å and 3 Y at 3.12 Å"}, "lowest_mixture_of_other_formulas": [{"formula": "Y2Pt6B", "space_group": "R-3m", "share_of_atoms": 0.5, "formation_energy_eV_per_atom": -1.05, "structure_is_from": "Alexandria"}, {"formula": "YPt6B2", "space_group": "P6/mmm", "share_of_atoms": 0.5, "formation_energy_eV_per_atom": -0.752, "structure_is_by_analogy": true}], "energy_above_that_mixture_meV_per_atom": 59}, "notes_on_the_results": {"notes": ["The relaxed crystal is itself among the listed phases, one built by analogy with a form of CePt₄B.", "No lower state came from starting with parallel or opposed spins."]}, "run_times": {"relaxation_and_ground_state": ["The learned potential PET-MAD, first guess at the structure, which DFT may not use (12 atoms): 8 s on 4 vCPUs (Intel Xeon).", "Our DFT code, r²SCAN single point, 10 runs (12 atoms): from 7 s to 28 s (both of those: 245 k-points, spin-polarised, light settings) on 4 vCPUs, summing to 2.3 min.", "Our DFT code, r²SCAN single point, 4 runs (24 atoms, spin-polarised, light settings): from 12 s (147 k-points) to 21 s (144 k-points) on 16 vCPUs, summing to 60 s.", "Our DFT code, r²SCAN relaxation, 2 runs (12 atoms): 13 s (245 k-points, 6 steps) and 15 s (567 k-points, 4 steps) on 16 vCPUs.", "Our DFT code, r²SCAN single point with band energies (12 atoms, 320 k-points, bands at 109 k-points): 32 s on 4 vCPUs (Intel Xeon 6975P-C).", "Our DFT code, r²SCAN single point with density of states (12 atoms, 108 k-points, 864-point k-mesh for the density of states): 49 s on 4 vCPUs (AMD EPYC 7R43).", "Our DFT code, r²SCAN+SOC single point with density of states (12 atoms, 108 k-points, 864-point k-mesh for the density of states): 22 s on 16 vCPUs (AMD EPYC).", "Together these used 44 vCPU-minutes."]}}